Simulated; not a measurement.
{"formula": "Rb3PbNp3Se8", "space_group": "R-3m", "property": "Bader charges", "method": {"name": "r²SCAN+rVV10, with Bader's analysis of the density", "program": "our DFT code", "known_error": "In our tests on over 100 crystals, our DFT code's and VASP's mean charges of an element differed by 0.01 e in the median, and by about 0.3 e at most, in perchlorates, where our DFT code's match a calculation with all the electrons."}, "notes": ["Sites are numbered by element in the order of the structure's list, and are given only where an element's atoms differ by 0.05 e or more.", "A range is over the atoms of one site, which the magnetic order or its distortion makes unlike.", "A Bader charge is not an oxidation state: in a salt it's usually smaller, and in an alloy it also counts how the atoms share the space.", "Our own script averages the atoms' charges, and gives any maximum of the density on a bond between two like atoms of a non-metal or metalloid to those atoms.", "The values leave out spin–orbit coupling.", "The remaining notes are on the crystal's structure and ground state.", "A partly filled 5f shell has several states in r²SCAN, and a calculation can end in one that is up to 0.1 eV per atom above the lowest, with another gap and another ranking of the magnetic orders.", "The ground state's moments on neptunium are the spins alone, without the orbital moments that spin–orbit coupling brings. The real moments on neptunium, and their order, may be quite different, or they may vanish.", "r²SCAN puts the filled 5f levels of neptunium too high and the empty ones too low, so the real gap may be much wider than r²SCAN's. The ground state leaves out spin–orbit coupling, which may narrow or close its gap.", "r²SCAN+rVV10 can choose the wrong magnetic order, or give one to a crystal that really has none."], "caution": "The crystal's structure or ground state is in some doubt; see the notes after the results.", "structure": {"cell": {"a": 8.545, "c": 23.547}, "sites": [["Rb", "9d", 0.5, 0, 0.5], ["Pb", "3a", 0, 0, 0], ["Np", "9e", 0.5, 0, 0], ["Se", "6c", 0, 0, 0.267], ["Se", "18h", 0.1567, 0.8433, 0.6006]], "relaxed_in": "r²SCAN+rVV10", "starting_structure": "a calculated one from the Alexandria database"}, "values": {"mean_charges_e": {"Rb": 0.81, "Pb": 0.92, "Np": 1.88, "Se": -1.12}, "charges_of_unlike_sites_e": {"Np": {"from": 1.83, "to": 1.9}, "Se1": -1.21, "Se2": -1.09}, "mean_basin_volumes_Å3": {"Rb": 29.5, "Pb": 25.6, "Np": 21.3, "Se": 38.5}}, "ground_state": {"method": "r²SCAN+rVV10", "program": "our DFT code", "energy_above_hull_meV_per_atom": 10, "magnetic_order": "ferromagnetic", "kind_of_order_is_decided_in_this_method": false}, "notes_on_the_results": {"notes": ["The remaining notes are on the crystal's structure and ground state.", "The magnetic order is undecided, since an order that lay near or below parallel spins in rougher runs has no final run on this structure.", "A distortion to a lower symmetry strains the crystal by up to 0.3% and shifts atoms by up to 0.06 Å, which is averaged out in the structure that is given."]}, "run_times": {"this_property": ["Our DFT code, r²SCAN+rVV10 single point with Bader charges (30 atoms, 48 k-points, spin-polarised): 27 min on 32 vCPUs (Intel Xeon)."]}}